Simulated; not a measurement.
{"title": "The residual resistivity of MoSi2 (C11b) with O between the sites, 5.8 for each 100 of all its sites", "composition, at.%": {"Mo": 31.5, "Si": 63.0, "O": 5.5}, "the perfect crystal": "MoSi2 (C11b), I4/mmm (139)", "series": ["The residual resistivity of MoSi2 (C11b) with O between the sites", "The residual resistivity of MoSi2 (C11b) with defects, about 6 for each 100 of all the crystal's sites", "The residual resistivity of conductors with O between the sites, about 6 for each 100 of all the crystal's sites"], "method": "The Kubo–Greenwood formula, summed by our own script on the levels and velocities of plane-wave PAW DFT in VASP 6.6.1, in r²SCAN, PBEsol and LDA, all on structures that PBEsol relaxed at 520 eV on 2×2×2 k-points. Each method has one self-consistent run on each cell, on 8 other inequivalent k-points, at 400 eV, with a Gaussian smearing of 0.1 eV and the PBE PAW datasets O, Si and Mo. The runs have no spin, and no moments were tried. A periodic cell conducts perfectly by itself, so each one's conductivity, as a mean over directions, was summed with an added scattering rate η of 0.1 to 0.5 eV (a Lorentzian's half width), and fitted to 1/(ρ + aη) + cη. The result is the cells' mean ρ, and the extrapolation is our own. The atoms are at rest, so it leaves out phonons, as well as grain boundaries, surfaces, spin–orbit coupling and localisation beyond the cell.", "structures found by": "Three supercells of different shapes each had 63 Mo and 126 Si sites. In each, 11 O atoms were put at random, but at least 2.45 Å apart, on images of one place. That place is the lowest that the learned potential PET-MAD found for a lone one, by relaxing it from 8 holes and points between neighbours. Each cell was shaken and relaxed on PET-MAD, and PBEsol then relaxed its atoms and its cell. The disorder is frozen in, and wasn't annealed. We didn't calculate whether the crystal would hold so much, or would hold it in this form, so a real film may instead have other defects, clusters or a second phase.", "our tests": "We compared about 680 of our results with about 3 defects for each 100 sites, in PBEsol, with the dilute limit by another method and program, which they needn't match exactly. In hosts with ample carriers, about 530 defects with no spin gave a median of 0.99 times that limit, with four fifths between 0.78 and 1.22 times, and all between 0.3 and 2.5. Another 70 weak scatterers, whose limit is under 5 µΩ·cm, gave 0.8 to 2.3 times, and 34 that were run with spin 0.2 to 1.9. In semimetals and other hosts with few carriers, 46 gave 0.1 to 3.3 times. That leaves out the cases that we call unresolved and ten whose guests lay in another place, and no larger amount was compared. The functionals share these errors, so their spread is no bound on them.", "lab check": "This method narrowly passed its lab check on crystals. r²SCAN (or PBEsol, for three with moments) was off by a factor of 1.32 on average, where our limit for passing is 1.35, against the measured residual resistivities of 21 crystals with 2 to 26% of vacancies or solutes. It gave 0.6 to 1.3 times the measured value, but 3.5 times for one nitride whose perfect crystal is unstable. It put in the right order all ten pairs that differ only in amount, and whose measured values differ by over 20%. None had interstitials or exchanged atoms, and none was of NiAl, TiN, Ru, Mo, Rh or Ir.", "doubts": ["Some of these results are doubtful; see the notes after them."], "results": {"r²SCAN": {"the residual resistivity, in µΩ·cm": 517, "the same from each cell alone, µΩ·cm": [614, 614, 323], "the same from η of 0.2 to 0.6 eV, µΩ·cm": 739, "the same for the perfect crystal, which should give zero, µΩ·cm": 3.7, "states at the Fermi level, per eV and atom": 0.077, "the perfect crystal's states there": 0.068}, "PBEsol": {"the residual resistivity, in µΩ·cm": 431, "the same from each cell alone, µΩ·cm": [401, 533, 358], "the same from η of 0.2 to 0.6 eV, µΩ·cm": 590, "the same for the perfect crystal, which should give zero, µΩ·cm": 3.2, "states at the Fermi level, per eV and atom": 0.1, "the perfect crystal's states there": 0.081}, "LDA": {"the residual resistivity, in µΩ·cm": 425, "the same from each cell alone, µΩ·cm": [382, 533, 360], "the same from η of 0.2 to 0.6 eV, µΩ·cm": 577, "the same for the perfect crystal, which should give zero, µΩ·cm": 3.1, "states at the Fermi level, per eV and atom": 0.11, "the perfect crystal's states there": 0.082}}, "the methods' range, as % of their mean": 20, "the resistivity over the number of defects for each 100 of all the sites, µΩ·cm": {"r²SCAN": 89, "PBEsol": 74, "LDA": 73}, "each element's rough share of the states at the Fermi level within the atoms' spheres, in r²SCAN, %": {"Mo": 80, "Si": 18, "O": 2}, "the relaxed cells, in PBEsol": {"density, g/cm³": 6.18, "the perfect crystal's density, g/cm³": 6.35, "swelling over the perfect crystal with as many sites, % by volume (unsure by 0.5 points or more)": 4.5, "a guest's mean number of host atoms within 1.25 times its distance from the second nearest": {"Si": 2.2, "Mo": 1.9}, "the largest principal strain of any cell against the perfect crystal, at equal volumes, % (unsure by up to 2 points)": 1.4, "rms move of the atoms from their sites, Å": 0.13, "shortest and typical distance from an atom of the first element to the nearest of the second, Å": {"O–O": [2.25, 3.74], "O–Mo": [2.02, 2.06], "O–Si": [1.64, 1.78], "Mo–Mo": [2.85, 3.14], "Mo–Si": [2.41, 2.53], "Si–Si": [2.28, 2.58]}}, "the first cell": {"vectors, Å": [[-11.263, 4.852, 3.98], [6.442, 9.689, 7.998], [1.59, 8.083, -11.991]], "atoms, Å": [["O", -3.82, 9.36, -6.42], ["O", -3.2, 4.77, 3.11], ["O", -2.28, 11.1, -5.64], ["O", -3.24, 11.39, -0.77], ["O", -1.62, 12.94, 3.16], ["O", 1.54, 6.5, -7.12], ["O", -4.84, 9.61, 3.2], ["O", -3.27, 14.57, -4.84], ["O", -3.2, 7.84, -0.92], ["O", 4.82, 9.71, 4.83], ["O", -1.62, 9.48, -7.19], ["Si", 1.61, 8.04, -9.43], ["Si", 1.58, 8.21, -6.56], ["Si", -3.25, 3.01, 2.39], ["Si", -1.61, 11.3, -7.15], ["Si", -1.63, 4.83, -1.35], ["Si", -1.41, 4.82, 1.25], ["Si", -0.07, 6.46, -5.14], ["Si", 0.02, 6.42, -2.66], ["Si", 0.08, 3.23, 2.62], ["Si", 1.64, 11.27, -6.62], ["Si", 1.64, 4.86, -1.34], ["Si", 1.65, 4.84, 1.29], ["Si", -6.5, 12.96, -5.33], ["Si", -6.5, 13.0, -2.63], ["Si", -6.5, 6.44, 2.64], ["Si", -6.62, 6.43, 5.25], ["Si", -4.95, 8.13, -1.41], ["Si", -4.86, 7.87, 1.3], ["Si", -3.22, 9.77, -4.95], ["Si", -3.27, 9.72, -2.67], ["Si", -3.31, 12.81, -5.44], ["Si", -3.22, 13.16, -2.68], ["Si", -3.2, 6.49, 2.64], ["Si", -1.48, 14.41, -6.65], ["Si", -1.48, 8.11, -1.4], ["Si", -1.56, 7.99, 1.36], ["Si", 0.1, 9.69, -5.11], ["Si", 0.05, 9.74, -2.62], ["Si", 0.08, 12.92, -5.26], ["Si", 0.03, 12.97, -2.59], ["Si", 0.05, 6.43, 2.69], ["Si", 1.64, 14.53, -6.65], ["Si", 1.65, 8.08, -1.3], ["Si", 1.64, 8.06, 1.31], ["Si", 3.25, 9.72, -5.24], ["Si", 3.23, 9.73, -2.63], ["Si", 3.21, 12.93, -5.28], ["Si", 3.2, 12.95, -2.65], ["Si", 3.22, 6.43, 2.66], ["Si", 3.21, 6.44, 5.3], ["Si", -7.92, 11.33, -1.21], ["Si", -8.01, 11.37, 1.32], ["Si", -6.48, 16.17, -5.32], ["Si", -6.49, 16.19, -2.65], ["Si", -6.53, 9.69, 2.59], ["Si", -6.46, 9.69, 5.33], ["Si", -4.97, 11.34, -1.37], ["Si", -4.77, 11.47, 1.35], ["Si", -4.85, 8.17, 6.6], ["Si", -3.24, 16.16, -2.64], ["Si", -3.14, 9.64, 2.64], ["Si", -3.2, 9.61, 5.36], ["Si", -1.49, 11.34, -1.29], ["Si", -1.59, 11.18, 1.33], ["Si", -0.01, 16.12, -5.32], ["Si", 0.0, 16.18, -2.68], ["Si", 0.02, 9.64, 2.69], ["Si", 0.0, 9.65, 5.31], ["Si", 1.62, 11.34, -1.27], ["Si", 1.61, 11.28, 1.3], ["Si", 3.19, 16.12, -5.32], ["Si", 3.18, 16.18, -2.74], ["Si", 3.24, 9.7, 2.63], ["Si", 3.09, 9.69, 5.36], ["Si", 4.81, 11.37, -1.28], ["Si", 4.8, 11.38, 1.3], ["Si", 6.4, 16.03, -5.26], ["Si", 6.39, 16.18, -2.74], ["Si", -6.42, 12.99, 2.7], ["Si", -6.42, 12.95, 5.31], ["Si", -4.86, 14.6, -1.3], ["Si", -4.86, 14.69, 1.35], ["Si", -4.86, 17.79, -1.32], ["Si", -4.86, 17.82, 1.3], ["Si", -4.83, 11.27, 6.64], ["Si", -4.83, 11.28, 9.27], ["Si", -3.33, 13.08, 2.63], ["Si", -3.24, 12.96, 5.36], ["Si", -1.59, 14.59, -1.3], ["Si", -1.63, 14.76, 1.27], ["Si", -1.64, 17.78, -1.34], ["Si", -1.63, 17.82, 1.29], ["Si", -1.66, 11.27, 6.65], ["Si", -1.66, 11.3, 9.23], ["Si", 0.09, 12.92, 2.59], ["Si", -0.08, 12.93, 5.32], ["Si", 1.6, 14.57, -1.3], ["Si", 1.59, 14.62, 1.29], ["Si", 1.55, 17.77, -1.4], ["Si", 1.5, 17.73, 1.35], ["Si", 1.56, 11.34, 6.63], ["Si", 1.49, 11.29, 9.14], ["Si", 3.16, 12.96, 2.63], ["Si", 3.16, 12.92, 5.28], ["Si", 4.77, 14.57, -1.36], ["Si", 4.79, 14.6, 1.3], ["Si", 4.78, 17.82, -1.51], ["Si", -1.58, 7.87, -6.56], ["Si", 4.82, 11.44, 6.72], ["Si", -1.53, 1.59, 1.23], ["Si", 6.39, 12.98, 2.66], ["Si", -0.01, 3.26, -2.7], ["Si", -4.87, 14.59, 6.61], ["Si", -4.72, 14.54, 9.35], ["Si", -3.26, 16.27, 2.7], ["Si", -3.26, 16.24, 5.32], ["Si", -1.65, 20.95, -1.36], ["Si", -8.07, 11.31, -6.73], ["Si", -1.68, 14.56, 6.65], ["Si", -8.12, 4.84, 1.25], ["Si", -0.04, 16.18, 2.69], ["Si", -0.04, 16.16, 5.33], ["Si", -6.52, 3.24, 2.56], ["Si", -5.07, 11.38, -6.73], ["Si", -4.87, 4.83, -1.36], ["Si", -5.04, 4.8, 1.23], ["Si", -3.32, 6.5, -5.32], ["Si", -3.28, 6.33, -2.8], ["Si", -3.24, 19.44, 2.61], ["Si", -9.65, 9.62, -2.61], ["Si", -9.67, 6.5, 2.64], ["Si", -9.66, 6.45, 5.24], ["Si", -8.03, 8.11, -1.3], ["Si", -8.07, 8.05, 1.27], ["Si", -6.45, 9.7, -5.34], ["Si", -6.48, 9.71, -2.71], ["Mo", -4.84, 14.54, 11.88], ["Mo", -3.26, 3.23, -0.08], ["Mo", -1.64, 4.88, -4.0], ["Mo", -0.23, 6.54, -8.19], ["Mo", 0.07, 3.26, -0.05], ["Mo", -9.63, 9.73, -0.04], ["Mo", -8.14, 4.85, 3.91], ["Mo", -6.47, 6.47, -0.05], ["Mo", -4.91, 8.02, -3.91], ["Mo", -3.36, 9.7, -8.37], ["Mo", -3.51, 12.88, -7.94], ["Mo", -3.22, 6.17, 0.2], ["Mo", -1.62, 8.12, -3.95], ["Mo", 0.2, 9.68, -8.2], ["Mo", 0.22, 12.86, -7.86], ["Mo", 0.01, 6.47, -0.04], ["Mo", 1.64, 8.06, -3.97], ["Mo", 3.16, 9.66, -7.96], ["Mo", 1.64, 4.84, 3.97], ["Mo", -8.01, 11.29, 3.95], ["Mo", -7.88, 11.33, -4.09], ["Mo", -8.03, 8.11, 3.93], ["Mo", -6.38, 9.69, 0.03], ["Mo", -4.84, 11.41, -3.91], ["Mo", -4.81, 7.78, 4.15], ["Mo", -3.24, 9.58, 0.21], ["Mo", -1.55, 11.39, -3.7], ["Mo", -1.59, 7.98, 3.96], ["Mo", 0.0, 9.65, 0.0], ["Mo", 1.64, 11.3, -3.94], ["Mo", 1.64, 8.07, 3.99], ["Mo", 3.2, 9.71, 0.0], ["Mo", 4.79, 11.35, -3.95], ["Mo", -6.45, 12.72, 7.88], ["Mo", -6.41, 12.97, 0.04], ["Mo", -5.1, 14.57, -3.9], ["Mo", -4.85, 17.72, -4.0], ["Mo", -4.81, 11.52, 4.04], ["Mo", -3.22, 13.22, 0.17], ["Mo", -1.42, 14.54, -3.89], ["Mo", -1.65, 17.73, -4.02], ["Mo", -1.64, 11.08, 4.07], ["Mo", -0.02, 12.93, 0.07], ["Mo", 1.64, 14.54, -3.99], ["Mo", -0.03, 9.67, 7.93], ["Mo", 1.58, 11.31, 3.97], ["Mo", 3.18, 12.97, 0.0], ["Mo", 4.78, 14.52, -4.0], ["Mo", 3.21, 9.69, 7.87], ["Mo", 4.8, 11.53, 3.87], ["Mo", 6.43, 13.05, 0.02], ["Mo", -4.84, 14.66, 3.98], ["Mo", -3.25, 16.25, -0.01], ["Mo", -3.28, 12.95, 7.98], ["Mo", -1.66, 14.78, 4.09], ["Mo", -0.01, 16.21, -0.03], ["Mo", -0.1, 12.93, 7.91], ["Mo", 1.52, 14.52, 3.95], ["Mo", 3.17, 16.21, 0.0], ["Mo", -3.23, 19.39, -0.03], ["Mo", -3.27, 16.19, 7.98], ["Mo", -1.64, 17.86, 4.0], ["Mo", -0.04, 19.39, -0.07]]}, "notes_on_the_results": {"doubts": ["In r²SCAN the cells differ so much that the value is over 15% unsure.", "In r²SCAN, PBEsol and LDA a higher range of η moves the value by over 20%.", "In r²SCAN, PBEsol and LDA the cells have so few levels near the Fermi level that the extrapolation is doubtful.", "Above about 300 µΩ·cm, localisation and the functionals' too small gaps matter, so the true value may be far higher.", "The perfect crystal has few or slow carriers, which so few k-points sample poorly, so with few or weak defects the value may be off severalfold."]}, "run_times": ["relaxations with the learned potential PET-MAD, and not DFT, 5 runs (55 to 200 atoms): 41 to 860 s each on 4 vCPUs (AMD EPYC, Intel Xeon).", "PBEsol relaxation, in VASP, 6 runs (189 to 200 atoms): 452 to 5,227 s each on 32 vCPUs (AMD EPYC).", "r²SCAN single point with optical matrix elements, in VASP, 6 runs (189 to 200 atoms): 786 to 2,079 s each on 32 vCPUs (AMD EPYC, Intel Xeon).", "PBEsol single point with optical matrix elements, in VASP, 6 runs (189 to 200 atoms): 514 to 1,142 s each on 32 vCPUs (AMD EPYC, Intel Xeon).", "LDA single point with optical matrix elements, in VASP, 6 runs (189 to 200 atoms): 606 to 1,499 s each on 32 vCPUs (AMD EPYC, Intel Xeon)."]}